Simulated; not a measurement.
{"material": "amorphous Si₀.₆Sr₀.₄O₁.₆ on 4H-SiC", "family": "amorphous insulators on GaN and silicon carbide", "design": {"channel": "4H-SiC", "host": "Si", "guest": "Sr", "share": 0.4, "nitrogen": 0}, "what": "one cell of amorphous Si₀.₆Sr₀.₄O₁.₆", "formula": "Sr17O69Si26", "method": "Quenched from the melt with the learned potential PET-MAD, which also gave the vibrations, and relaxed with its cell in r²SCAN (our DFT code). The gap with vibrations is from one snapshot, so its difference from the gap at rest is noisy. A gap is at Γ. It passes over one filled level for every 20 anions, and up to as many empty ones that are spread over fewer than ten atoms. The optical permittivity is from r²SCAN in VASP.", "check_against_measurements": {"summary": "Barriers for holes were compared with 18 photoemission values from three groups, mostly of simple oxides on GaN. A change of insulator within one group's values was 0.63 eV off, against 1.03 eV for predicting no change, but among the metal oxides alone it was hardly better than predicting no change. Barriers for electrons failed the same check (1.6 eV off, no better than no change), and oxynitrides, the interface's own dipole and the other properties are unchecked.", "properties": {"barrier for holes": {"bar": "missed, with an error in a change of 0.63 eV, where 0.5 was allowed and predicting no change gives 1.03", "least_change_taken_as_resolved": "0.65 eV"}}, "failed": {"barrier for electrons": "an error in a change of 1.63 eV, against a bar of 0.50 and 1.60 for predicting no change"}}, "known_limit": "Against 12 measured cases on GaN and SiC, ten of this method's conduction edges were within about 0.8 eV, as often high as low. MgO's was about 3 eV too low, and that of an oxide of Al and Ti 1.5 eV too high. So a change in the barrier for electrons between insulators was no better than predicting none.", "caveats": ["By our own rule, a cell is partly crystallised if its cations' strongest Bragg peak is over half a perfect crystal's. Glassy ones have 0.15 to 0.4 of it, and some lie between.", "The hybrid's gaps of these glasses can miss those of real films by about 2 eV either way. Silica's is 9.9 eV against a measured 8.9 (Afanas'ev and Stesmans, 2000), and MgO's barriers on GaN are 2.3 eV for holes and 0.1 for electrons, against a measured 1.2 and 2.8 (Supardan and colleagues, 2019)."], "quench_ps": 13.8, "partly_crystallised": false, "density_g_cm3": 3.162, "optical_permittivity_zz": 2.465, "gap_ev": {"r2scan": 4.391, "hse06": 5.442, "dielectric_dependent_pbe0": 7.689, "dielectric_dependent_pbe0_with_vibrations": 7.372}, "cations": {"Si": {"anions_around": 4.0, "median_bond_angstrom": 1.628}, "Sr": {"anions_around": 6.588, "median_bond_angstrom": 2.613}}, "largest_force_left_ev_angstrom": 0.044, "structure_from_learned_potential": {"lattice_angstrom": [[12.072, 0.0, 0.0], [0.0, 12.072, 0.0], [0.0, 0.0, 12.072]], "sites_fractional": [["O", 0.7954, 0.5487, 0.7208], ["O", 0.4804, 0.8262, 0.9562], ["Sr", 0.883, 0.7201, 0.6511], ["Si", 0.509, 0.6943, 0.2636], ["Si", 0.5409, 0.3427, 0.8009], ["O", 0.847, 0.4833, 0.9255], ["O", 0.1538, 0.2562, 0.0559], ["Si", 0.352, 0.3622, 0.3434], ["Si", 0.529, 0.0484, 0.3011], ["O", 0.4951, 0.0696, 0.6417], ["Si", 0.0325, 0.1017, 0.2656], ["O", 0.4883, 0.2065, 0.0615], ["Sr", 0.3138, 0.218, 0.9322], ["Si", 0.8798, 0.7915, 0.3898], ["Si", 0.5811, 0.0841, 0.5342], ["Si", 0.0796, 0.8548, 0.2788], ["Sr", 0.3912, 0.2896, 0.6115], ["O", 0.1551, 0.1546, 0.2938], ["Si", 0.0849, 0.599, 0.8018], ["O", 0.4115, 0.3172, 0.8072], ["O", 0.3252, 0.4522, 0.0177], ["O", 0.011, 0.7072, 0.8181], ["Sr", 0.5734, 0.9932, 0.0017], ["Si", 0.2087, 0.9087, 0.0605], ["O", 0.0988, 0.2708, 0.4671], ["O", 0.5254, 0.6077, 0.5112], ["O", 0.4457, 0.0561, 0.8548], ["Si", 0.6936, 0.8553, 0.234], ["O", 0.4307, 0.7603, 0.3459], ["O", 0.2329, 0.9484, 0.66], ["O", 0.4667, 0.689, 0.1359], ["O", 0.4384, 0.4191, 0.4329], ["O", 0.19, 0.5966, 0.1203], ["O", 0.115, 0.8555, 0.1474], ["Sr", 0.6069, 0.5863, 0.7757], ["Sr", 0.0234, 0.9411, 0.8294], ["Sr", 0.5219, 0.4412, 0.0765], ["O", 0.2385, 0.4249, 0.628], ["O", 0.9175, 0.8649, 0.9903], ["O", 0.6844, 0.0021, 0.5424], ["O", 0.9738, 0.7684, 0.2913], ["Si", 0.1021, 0.1354, 0.0383], ["O", 0.4361, 0.7909, 0.5915], ["O", 0.5636, 0.4075, 0.6846], ["O", 0.4262, 0.315, 0.2389], ["O", 0.7158, 0.5032, 0.1142], ["Sr", 0.7262, 0.3457, 0.5919], ["Si", 0.4739, 0.1983, 0.1907], ["O", 0.2963, 0.6216, 0.5182], ["O", 0.5944, 0.2115, 0.515], ["Sr", 0.0956, 0.4076, 0.1693], ["O", 0.9461, 0.1648, 0.3464], ["O", 0.6632, 0.4588, 0.4251], ["O", 0.8966, 0.2665, 0.5265], ["O", 0.6369, 0.7382, 0.2685], ["Si", 0.7207, 0.8893, 0.7689], ["Si", 0.8001, 0.8107, 0.9989], ["O", 0.729, 0.8621, 0.1067], ["Si", 0.4167, 0.6626, 0.5718], ["O", 0.6409, 0.9993, 0.7883], ["O", 0.5051, 0.0204, 0.4299], ["Sr", 0.0311, 0.7029, 0.033], ["O", 0.2542, 0.4382, 0.3042], ["O", 0.8058, 0.6771, 0.0117], ["O", 0.3899, 0.5944, 0.6885], ["O", 0.1876, 0.8663, 0.9372], ["O", 0.0064, 0.4934, 0.7689], ["O", 0.1543, 0.5641, 0.9128], ["O", 0.1707, 0.6236, 0.7], ["O", 0.6746, 0.7865, 0.6948], ["Si", 0.193, 0.1897, 0.4177], ["Si", 0.4022, 0.7618, 0.0394], ["Si", 0.9685, 0.2818, 0.4176], ["Sr", 0.8123, 0.5192, 0.3005], ["O", 0.1796, 0.8168, 0.3544], ["O", 0.3349, 0.6691, 0.9688], ["Si", 0.5409, 0.0905, 0.7686], ["Sr", 0.6287, 0.8111, 0.5008], ["O", 0.7164, 0.8447, 0.8994], ["Si", 0.2646, 0.5501, 0.6381], ["O", 0.8439, 0.9177, 0.7286], ["Si", 0.8212, 0.542, 0.0441], ["O", 0.067, 0.112, 0.9146], ["O", 0.5132, 0.5624, 0.2966], ["O", 0.8621, 0.3394, 0.7516], ["Si", 0.8703, 0.4633, 0.7934], ["Sr", 0.3154, 0.9047, 0.4688], ["O", 0.325, 0.8522, 0.1061], ["Si", 0.256, 0.5624, 0.0074], ["O", 0.7862, 0.876, 0.3268], ["O", 0.9322, 0.5379, 0.1205], ["O", 0.0303, 0.9756, 0.3088], ["O", 0.205, 0.0429, 0.0711], ["O", 0.4137, 0.0802, 0.2354], ["O", 0.049, 0.0746, 0.6536], ["O", 0.5886, 0.1637, 0.2622], ["Sr", 0.8839, 0.0419, 0.5469], ["O", 0.2369, 0.1767, 0.6926], ["O", 0.0069, 0.1137, 0.1361], ["O", 0.8146, 0.6825, 0.4282], ["Si", 0.1816, 0.0697, 0.6367], ["Sr", 0.2605, 0.64, 0.3065], ["Si", 0.5427, 0.5051, 0.4192], ["O", 0.5967, 0.2126, 0.7866], ["O", 0.2097, 0.0818, 0.4956], ["O", 0.5896, 0.4216, 0.8965], ["Sr", 0.0534, 0.2881, 0.6936], ["O", 0.3123, 0.2517, 0.4127], ["O", 0.9256, 0.8535, 0.4962], ["O", 0.5939, 0.9469, 0.2412], ["O", 0.959, 0.3853, 0.3363], ["Sr", 0.3511, 0.8696, 0.7949]]}, "structure_after_r2scan": {"lattice_angstrom": [[12.147, -0.019, 0.016], [-0.019, 11.825, -0.087], [0.016, -0.087, 12.153]], "sites_fractional": [["O", 0.7958, 0.5473, 0.7188], ["O", 0.4754, 0.8372, 0.9734], ["Sr", 0.8813, 0.7222, 0.6496], ["Si", 0.5206, 0.6903, 0.2609], ["Si", 0.5412, 0.3462, 0.7965], ["O", 0.8487, 0.4875, 0.9224], ["O", 0.1706, 0.2495, 0.0802], ["Si", 0.3499, 0.3662, 0.3422], ["Si", 0.5267, 0.0488, 0.302], ["O", 0.4925, 0.0683, 0.6413], ["Si", 0.0306, 0.0944, 0.2684], ["O", 0.4897, 0.2049, 0.0624], ["Sr", 0.3011, 0.2261, 0.9183], ["Si", 0.8723, 0.7921, 0.3946], ["Si", 0.5764, 0.0873, 0.5338], ["Si", 0.0729, 0.8438, 0.2869], ["Sr", 0.392, 0.2931, 0.6078], ["O", 0.154, 0.1404, 0.3013], ["Si", 0.0871, 0.605, 0.7897], ["O", 0.4131, 0.3196, 0.8007], ["O", 0.3234, 0.4423, 0.9983], ["O", 0.0146, 0.715, 0.8116], ["Sr", 0.574, 0.008, 0.0032], ["Si", 0.2052, 0.892, 0.0751], ["O", 0.0955, 0.2723, 0.4627], ["O", 0.5273, 0.6071, 0.5131], ["O", 0.4438, 0.058, 0.8536], ["Si", 0.6977, 0.8597, 0.2304], ["O", 0.4476, 0.7618, 0.3451], ["O", 0.2314, 0.952, 0.6709], ["O", 0.467, 0.6765, 0.1376], ["O", 0.439, 0.4194, 0.4315], ["O", 0.191, 0.5903, 0.1039], ["O", 0.1079, 0.8372, 0.156], ["Sr", 0.6104, 0.5917, 0.7727], ["Sr", 0.0269, 0.9447, 0.8342], ["Sr", 0.5198, 0.4366, 0.0701], ["O", 0.2313, 0.4253, 0.6123], ["O", 0.9203, 0.8666, 0.988], ["O", 0.6826, 0.009, 0.5419], ["O", 0.9682, 0.7563, 0.3028], ["Si", 0.1194, 0.1274, 0.0548], ["O", 0.4377, 0.7926, 0.5959], ["O", 0.5643, 0.4127, 0.6822], ["O", 0.4209, 0.317, 0.2366], ["O", 0.7145, 0.498, 0.1095], ["Sr", 0.7261, 0.3454, 0.5929], ["Si", 0.4705, 0.1979, 0.1904], ["O", 0.2994, 0.627, 0.5084], ["O", 0.5842, 0.2179, 0.5163], ["Sr", 0.0954, 0.4102, 0.1735], ["O", 0.9434, 0.1646, 0.3428], ["O", 0.666, 0.4538, 0.4296], ["O", 0.8967, 0.2686, 0.5248], ["O", 0.6474, 0.7342, 0.2501], ["Si", 0.7215, 0.8912, 0.7711], ["Si", 0.8014, 0.8161, 0.9994], ["O", 0.7353, 0.8766, 0.1055], ["Si", 0.4171, 0.6624, 0.5703], ["O", 0.6382, 0.9997, 0.7889], ["O", 0.5021, 0.0216, 0.4301], ["Sr", 0.0293, 0.6967, 0.0231], ["O", 0.2562, 0.4476, 0.3034], ["O", 0.8037, 0.6803, 0.0164], ["O", 0.3815, 0.5916, 0.6816], ["O", 0.1854, 0.8545, 0.9501], ["O", 0.0054, 0.4974, 0.764], ["O", 0.1632, 0.5689, 0.8938], ["O", 0.1635, 0.6287, 0.6815], ["O", 0.6778, 0.7867, 0.6944], ["Si", 0.1914, 0.1881, 0.4203], ["Si", 0.4032, 0.7555, 0.046], ["Si", 0.9656, 0.2833, 0.4145], ["Sr", 0.8059, 0.5195, 0.2977], ["O", 0.1756, 0.8131, 0.3607], ["O", 0.3459, 0.6634, 0.9633], ["Si", 0.5383, 0.0907, 0.7671], ["Sr", 0.6262, 0.8131, 0.5009], ["O", 0.7174, 0.8454, 0.8998], ["Si", 0.2593, 0.5536, 0.623], ["O", 0.8439, 0.9237, 0.7332], ["Si", 0.8197, 0.5415, 0.0433], ["O", 0.0986, 0.1083, 0.927], ["O", 0.5275, 0.5581, 0.2978], ["O", 0.8653, 0.3359, 0.7515], ["Si", 0.8712, 0.4635, 0.7916], ["Sr", 0.3111, 0.9017, 0.4787], ["O", 0.3157, 0.8273, 0.1226], ["Si", 0.2589, 0.5575, 0.9922], ["O", 0.7863, 0.879, 0.3267], ["O", 0.9301, 0.5359, 0.1184], ["O", 0.0211, 0.9672, 0.3108], ["O", 0.2096, 0.027, 0.0946], ["O", 0.4128, 0.0767, 0.2342], ["O", 0.0492, 0.0805, 0.6595], ["O", 0.5839, 0.1679, 0.2643], ["Sr", 0.8807, 0.0464, 0.5584], ["O", 0.2354, 0.1858, 0.7011], ["O", 0.0123, 0.1074, 0.1387], ["O", 0.8007, 0.6858, 0.4342], ["Si", 0.1813, 0.0752, 0.6454], ["Sr", 0.2698, 0.651, 0.2853], ["Si", 0.5469, 0.5024, 0.4211], ["O", 0.5971, 0.2143, 0.7833], ["O", 0.2115, 0.0862, 0.5058], ["O", 0.5905, 0.426, 0.8924], ["Sr", 0.0538, 0.3004, 0.6764], ["O", 0.3075, 0.2548, 0.4102], ["O", 0.9199, 0.8568, 0.4995], ["O", 0.595, 0.9469, 0.2439], ["O", 0.9568, 0.3899, 0.337], ["Sr", 0.3465, 0.8706, 0.8067]]}, "run_times": ["r²SCAN and HSE06 on the channel's crystal in our DFT code (8 atoms): 8 s on 16 vCPUs (Intel Xeon).", "melt, quench and vibrations of the glass with PET-MAD, 6 runs (112 atoms): 1,061 to 1,990 s each on 4 vCPUs (AMD EPYC, Intel Xeon).", "r²SCAN relaxation of the glass in our DFT code, 6 runs (112 atoms): 178 to 519 s each on 16 vCPUs (AMD EPYC, Intel Xeon).", "levels of the glass in our DFT code, once with HSE06 and twice with dielectric-dependent PBE0, 6 runs (112 atoms): 252 to 807 s each on 16 vCPUs (AMD EPYC).", "melt and quench of the insulator on the channel with PET-MAD, 10 runs (284 atoms): 754 to 1,979 s each on 16 vCPUs (AMD EPYC, Intel Xeon).", "r²SCAN relaxation of the stack in our DFT code, 10 runs (380 atoms): 244 to 595 s each on 16 vCPUs (AMD EPYC, Intel Xeon)."]}